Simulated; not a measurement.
{"formula": "AuAsF6", "space_group": "Ia-3", "property": "point defect", "of": {"defect": "F vacancy"}, "method": {"name": "r²SCAN supercell at one k-point, searched from several starting structures in PBEsol, corrected for its size, and set against HSE06's band edges", "program": "VASP 6.6.1, with our DFT code for the band edges and the permittivity, and pydefect 0.10.1 for the correction", "known_error": "Seven anion vacancies' levels were 0.6 eV from measured ones on average; formation energies were 0.5 eV off for Schottky and Frenkel pairs, nearly all in halides, and a like calculation of neutral oxygen vacancies was 0.8 eV off."}, "notes": ["The band edges are HSE06's, by our DFT code, 2.6 eV apart. Aligned by the mean electrostatic potential, HSE06's valence-band top lies 0.93 eV below r²SCAN's, and its conduction-band bottom 0.62 eV above r²SCAN's, whose gap is 1.00 eV with the supercell's settings. These values leave out spin–orbit coupling, which narrows the ground state's gap by 0.48 eV. Unless it is said below, a deep level stays put while those edges move, so its depth changes by that edge's shift.", "The remaining notes are on the crystal's structure and ground state.", "With spin–orbit coupling a gap in r²SCAN is usually too narrow, so it needn't be nearer the real one than the gap without."], "caution": "Some of these results are doubtful; see the notes after them.", "values": {"stable_charges": null, "transition_levels": null, "formation_energy_with_fermi_level_at_valence_band_top_eV": null, "formation_energy_with_fermi_level_in_mid_gap_eV": null}, "structure": {"cell": {"a": 9.504}, "sites": [["Au", "8a", 0, 0, 0], ["As", "8b", 0.25, 0.25, 0.25], ["F", "48e", 0.1116, 0.1443, 0.3084]], "relaxed_in": "r²SCAN", "starting_structure": "a calculated one from the Open Quantum Materials Database"}, "ground_state": {"method": "r²SCAN", "program": "our DFT code", "energy_above_hull_meV_per_atom": 63, "magnetic_order": "none"}, "notes_on_the_results": {"notes": ["Charges from +1 to −1 were calculated, in a supercell of 64 atoms whose images lie 9.5 Å apart. There, at one mean-value k-point, away from Γ, VASP relaxed two defect structures with PBEsol, and then, with r²SCAN, the best at each charge that the defect held. A relaxation stops, often at its first step in the second functional, once it is predicted to gain under 4 meV more in the first or 8 meV in the second, and that gain is counted. One that runs out of steps may have up to 50 meV left. The size correction (after Kumagai and Oba) uses a static permittivity taken as 11.5. In our DFT code's perturbation theory with r²SCAN a polar vibration is too near zero in frequency to fix the permittivity, and that vibration is taken as real and very soft.", "The defect's levels aren't settled, since at a charge of +1 and −1 the whole cell rearranged. Started from the same rearrangement, the perfect supercell falls by 0.23 eV in PBEsol, so at the search's rough settings the crystal itself isn't stable.", "These further numbers aren't settled. States at a charge of +1 and −1 aren't counted, since the whole cell rearranged. If they are counted, then by r²SCAN's own states, at +1 and −1, (+1/−1) lies 1.13 eV below the conduction-band bottom. A rearranged cell's energy may include the 0.23 eV that the perfect supercell gains too. The formation energy in mid-gap is then 1.86 eV, under the conditions of growth that favour the defect most.", "The remaining notes are on the crystal's structure and ground state.", "The ground state's band edges weren't searched for again with spin–orbit coupling, so its gap with that may be too wide.", "In our tests on compounds of Rh, Ir, Pd, Pt or Au with oxygen or a halogen, so narrow a gap in r²SCAN was typically 45 to 65% narrower than HSE06's, which may itself be too wide."]}, "run_times": {"this_property": ["Our DFT code, r²SCAN single point (32 atoms, 5×5×5 k-mesh): 19 s on 4 vCPUs (AMD EPYC).", "Our DFT code, HSE06 single point (32 atoms, 32 k-points): 87 s on 16 vCPUs (AMD EPYC).", "Our DFT code, r²SCAN single point with band energies (32 atoms, 4×4×4 k-mesh, bands at 4 k-points): 17 s on 4 vCPUs (Intel Xeon).", "Our DFT code, r²SCAN DFPT Γ-point phonons, permittivity and Born charges with their ground state (32 atoms, 4×4×4 k-mesh, 4×4×4 k-mesh for the field's response in a reduced basis): 17 min on 16 vCPUs (AMD EPYC).", "pydefect, finite-size charge corrections, 4 runs: 2 s each on 4 vCPUs (AMD EPYC), summing to 8 s.", "Its runs, timed or not, include those on the perfect crystal, and any on an element, but not those behind its hull of competing phases."]}}